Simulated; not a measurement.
{"formula": "Zr2ON2", "space_group": "P1", "property": "effective masses", "method": {"name": "r²SCAN without spin–orbit coupling or phonons, as the bare bands' conductivity masses, averaged over each edge's carriers at 300 K", "program": "The DFT code and BoltzTraP2 26.3.1", "known_error": "In our tests against HSE06 with spin–orbit coupling, r²SCAN's mean masses were 8% off for the electrons of 12 semiconductors and 13% off for the holes of nine, which were mostly too light."}, "notes": ["A carrier's mass is the harmonic mean over directions.", "The distance to the next band is the least at one k-point, among the states within 0.1 eV of the edge.", "Coordinates of k are in the reciprocal axes of the conventional cell.", "The remaining notes are on the crystal's structure and ground state.", "The gap in r²SCAN is typically 20 to 30% too narrow, by our tests."], "values": {"electron_mass_mₑ": 0.7, "electron_masses_by_direction_mₑ": {"at 8° from [011]": 0.63, "at 7° from [101]": 0.73, "at 10° from [110]": 0.76}, "electron_density_of_states_mass_mₑ": 0.7, "effective_density_of_conduction_states_at_300_K_per_cm3": 1.5e+19, "conduction_bottom_at": "Γ", "distance_to_the_next_conduction_band_eV": 0.68, "hole_mass_mₑ": 2.3, "hole_masses_by_direction_mₑ": {"at 18° from [1−1−1]": 1.4, "at 19° from the normal to the ab plane": 2.2, "at 2° from [110]": 7.2}, "hole_density_of_states_mass_mₑ": 3.4, "effective_density_of_valence_states_at_300_K_per_cm3": 1.5e+20, "valence_top_at": "near k = (0.24, 0.26, −0.27)", "distance_to_the_next_valence_band_eV": 0.08}, "structure": {"cell": {"a": 8.782, "b": 8.783, "c": 8.784, "alpha": 109.57, "beta": 109.39, "gamma": 109.36}, "sites": [["Zr", "1a", 0, 0, 0], ["Zr", "1a", 0.0104, 0.5157, 0.4976], ["Zr", "1a", 0.0367, 0.2867, 0.815], ["Zr", "1a", 0.2221, 0.2602, 0.5342], ["Zr", "1a", 0.2483, 0.0414, 0.7739], ["Zr", "1a", 0.2697, 0.5547, 0.3024], ["Zr", "1a", 0.2926, 0.8314, 0.0344], ["Zr", "1a", 0.4681, 0.79, 0.7509], ["Zr", "1a", 0.4993, 0.5716, 0.0643], ["Zr", "1a", 0.5107, 0.0771, 0.5663], ["Zr", "1a", 0.5518, 0.301, 0.3208], ["Zr", "1a", 0.7228, 0.7599, 0.5411], ["Zr", "1a", 0.7461, 0.0403, 0.2719], ["Zr", "1a", 0.7674, 0.5502, 0.784], ["Zr", "1a", 0.8, 0.3372, 0.0408], ["Zr", "1a", 0.9835, 0.8044, 0.2564], ["O", "1a", 0.0207, 0.2747, 0.056], ["O", "1a", 0.2421, 0.5763, 0.0449], ["O", "1a", 0.2894, 0.0885, 0.0564], ["O", "1a", 0.4849, 0.3207, 0.5489], ["O", "1a", 0.5301, 0.0827, 0.8349], ["O", "1a", 0.711, 0.5328, 0.0157], ["O", "1a", 0.7726, 0.8161, 0.3299], ["O", "1a", 0.9841, 0.282, 0.558], ["N", "1a", 0.0279, 0.5864, 0.2923], ["N", "1a", 0.0299, 0.7701, 0.0243], ["N", "1a", 0.2133, 0.7766, 0.7533], ["N", "1a", 0.2277, 0.0012, 0.5138], ["N", "1a", 0.2695, 0.5103, 0.5239], ["N", "1a", 0.3021, 0.3198, 0.818], ["N", "1a", 0.4815, 0.4972, 0.2683], ["N", "1a", 0.4958, 0.818, 0.5155], ["N", "1a", 0.5175, 0.0374, 0.3185], ["N", "1a", 0.5288, 0.8017, 0.0162], ["N", "1a", 0.7254, 0.783, 0.7995], ["N", "1a", 0.7443, 0.2676, 0.2343], ["N", "1a", 0.79, 0.3046, 0.7751], ["N", "1a", 0.7991, 0.5514, 0.5578], ["N", "1a", 0.9849, 0.0138, 0.7388], ["N", "1a", 0.9956, 0.0602, 0.2522]], "relaxed_in": "r²SCAN", "starting_structure": "a calculated one from the Materials Project"}, "ground_state": {"method": "r²SCAN", "program": "dft", "energy_above_hull_meV_per_atom": 0, "magnetic_order": "none"}, "run_times": {"this_property": ["r²SCAN single point with band energies, 6 runs (40 atoms, 3×3×3 k-mesh): from 14 s (bands at 1 k-point) to 2.8 min (bands at 320 k-points) on 16 vCPUs (AMD EPYC), summing to 10 min.", "BoltzTraP2, band interpolation and Boltzmann transport (40 atoms, 7 bands, 596 irreducible k-points): 5 s on 4 vCPUs (Intel Xeon).", "Together these used 2.7 vCPU-hours."]}}